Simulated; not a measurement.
{"formula": "RbHg2FeF8", "space_group": "P-1", "property": "magnetic ground state among collinear orders", "method": {"name": "r²SCAN+U (U = 2.5 eV on Fe)", "program": "dft", "known_error": "On oxides and halides with a U in our tests, it told rightly whether a magnet has a net moment or is an antiferromagnet in 158 of 184, missed measured ordered moments by 0.3 μB on average, and gave an order to 10 of 11 that really have none. Its competing phases and elements may have used any of our builds. Put on one zero, their energies agreed within 0.13 meV per atom in nine of ten, but about one magnetic run in fifty ended in another state."}, "notes": ["The moments are spins alone, and a site's is that within a sphere whose radius is about 0.4 of its atom's shortest bond.", "A label such as F2 counts that element's sites, in the structure's order.", "The values with spin–orbit coupling rest on a further run, with no atom moved and the spins started along c. All the others leave it out.", "In our tests on five chlorides and bromides, the gap in r²SCAN with a U was up to 1.5 eV too narrow. We have tested no fluoride, whose gap may be several eV too narrow."], "caution": "Some of these results are doubtful; see the notes after them.", "values": {"magnetic_order": "antiferromagnetic", "kind_of_order_is_decided_in_this_method": true, "net_moment_μB_per_formula_unit": 0.0, "site_moments_μB": {"Fe": [4.04, -4.04], "F2": [0.1, -0.1], "F1": [0.09, -0.09], "F3": [0.07, -0.07]}, "with_spin_orbit": {"sizes_of_spin_moments_μB": {"Fe": 4.04}}, "without_it_on_the_same_k_points": {"sizes_of_spin_moments_μB": {"Fe": 4.04}}, "list_of_orders": [{"order": "the ground state's order (spins opposed in all of the Fe–Fe pairs at 4.99 Å, all at 5.36 Å and none at 7.56 Å)", "energy_meV_per_magnetic_atom": -1.6}, {"order": "spins opposed in all of the Fe–Fe pairs at 4.99 Å, all at 5.36 Å and all at 7.56 Å", "energy_meV_per_magnetic_atom": -1.6}, {"order": "spins opposed in none of the Fe–Fe pairs at 4.99 Å, all at 5.36 Å and none at 7.56 Å", "energy_meV_per_magnetic_atom": -1.3}, {"order": "spins opposed in none of the Fe–Fe pairs at 4.99 Å, all at 5.36 Å and all at 7.56 Å", "energy_meV_per_magnetic_atom": -1.3}, {"order": "parallel spins", "energy_meV_per_magnetic_atom": 0}]}, "structure": {"cell": {"a": 4.992, "b": 5.359, "c": 7.564, "alpha": 103.38, "beta": 83.29, "gamma": 93.92}, "sites": [["Rb", "1a", 0, 0, 0], ["Hg", "2i", 0.4442, 0.5465, 0.2536], ["Fe", "1b", 0, 0, 0.5], ["F", "2i", 0.1014, 0.2641, 0.7087], ["F", "2i", 0.2055, 0.1725, 0.3334], ["F", "2i", 0.3068, 0.783, 0.506], ["F", "2i", 0.5499, 0.2703, 1.0156]], "relaxed_in": "r²SCAN+U (U = 2.5 eV on Fe)", "starting_structure": "a calculated one from the Alexandria database"}, "ground_state": {"method": "r²SCAN+U", "program": "dft", "energy_above_hull_meV_per_atom": 72}, "notes_on_the_results": {"notes": ["By their coarse meshes of k-points, the list's energies can be several meV off.", "The crystal's relaxation moved far from the starting structure.", "Spins are opposed in all of the Fe–Fe pairs at 4.99 Å and in all at 5.36 Å. The spins form alternating (1 −1 0) layers, 3.7 Å apart.", "This is the lowest state found from 13 collinear starts. The list's distances and energies, per Fe, are from rougher runs with fewer k-points, on the structure relaxed from parallel spins. With the full k-points, and relaxed only where that promised a gain, this state lies 1.6 meV per Fe below parallel spins. Relaxing this order promised next to no gain, so its structure is the one to which the parallel start relaxed. The list leaves out further states, from −0.3 up."]}}